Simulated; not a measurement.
{"formula": "Zr4InPN2", "space_group": "P-6m2", "property": "electric field gradients and quadrupole couplings", "method": {"name": "r²SCAN", "program": "dft", "known_error": "In our tests on 74 crystals, 83 quadrupole couplings of various elements lay typically 10% from the measured ones, and within 25% four times in five, though small ones can be far off."}, "notes": ["The gradients are for atoms at rest. Vzz is the tensor's principal value of largest size. A coupling is the size of eQVzz/h, for the isotope's tabulated quadrupole moment Q (Stone, IAEA, INDC(NDS)-0833, 2021). A site's number counts its element's sites in the structure's order.", "Spin–orbit coupling is left out, which can move the gradients at and beside In. In our tests it moved some heavy elements' by next to nothing, and Bi's in Bi₂Se₃ by over half.", "At Zr1, Zr2, P and N, a coarser mesh of k-points may change the gradient by up to a quarter, or by 0.04 × 10²¹ V/m² where it is small."], "values": {"sites": {"Zr1": {"Vzz_1e21_V_per_m2": -1.77, "asymmetry": 0.0, "isotope": "91Zr", "quadrupole_coupling_size_MHz": 7.53, "highest_NQR_line_MHz": 2.26}, "Zr2": {"Vzz_1e21_V_per_m2": 3.55, "asymmetry": 0.0, "isotope": "91Zr", "quadrupole_coupling_size_MHz": 15.1, "highest_NQR_line_MHz": 4.54}, "In": {"Vzz_1e21_V_per_m2": -25.8, "asymmetry": 0.0, "Vzz_axis": "along c", "isotope": "115In", "quadrupole_coupling_size_MHz": 482, "highest_NQR_line_MHz": 80.3}, "P": {"Vzz_1e21_V_per_m2": -0.08, "asymmetry": 0.0}, "N": {"Vzz_1e21_V_per_m2": -0.1, "asymmetry": 0.0, "isotope": "14N", "quadrupole_coupling_size_MHz": 0.05, "highest_NQR_line_MHz": 0.038}}}, "structure": {"cell": {"a": 3.358, "c": 13.413}, "sites": [["Zr", "2g", 0, 0, 0.3673], ["Zr", "2h", "1/3", "2/3", 0.1832], ["In", "1a", 0, 0, 0], ["P", "1d", "1/3", "2/3", 0.5], ["N", "2i", "2/3", "1/3", 0.2721]], "relaxed_in": "r²SCAN", "starting_structure": "a calculated one from the Open Quantum Materials Database"}, "ground_state": {"method": "r²SCAN", "program": "dft", "energy_above_hull_meV_per_atom": 56, "magnetic_order": "none"}, "notes_on_the_results": {"notes": ["By Löwdin's projections, In's p orbital along the axis of Vzz holds 1.06 electrons, and the two across it 0.63 each on average. These counts move charge from anions to cations, so they compare only between sites with like neighbours, and to about 0.03 electron. In our tests such counts followed large changes of a gradient, but not always those of about 10%."]}, "run_times": {"this_property": ["r²SCAN single point with electric field gradients (8 atoms, 3,456 k-points): 17 s on 16 vCPUs (AMD EPYC).", "r²SCAN single point with electric field gradients (8 atoms, 1,805 k-points): 24 s on 4 vCPUs (AMD EPYC).", "r²SCAN single point (8 atoms, 900 k-points): 23 s on 4 vCPUs (AMD EPYC).", "Together these used 7.7 vCPU-minutes."]}}